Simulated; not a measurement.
{"formula": "PdAu3Zn4", "space_group": "Pmma", "property": "plasma frequency and Fermi velocity", "method": {"name": "r²SCAN", "program": "The DFT code and BoltzTraP2 26.3.1", "known_error": "In our tests on 28 metals, its plasma frequencies missed the measured ones by 13% in the median and were mostly too high, most of all in the magnets Fe and FeSn, at 1.7 and 2.6 times the measured."}, "notes": ["BoltzTraP2 interpolated the bands from 6846 irreducible k-points. The sums over the Fermi surface are at 300 K, without spin–orbit coupling. The plasma frequency is Drude's, unscreened. All electrons are taken to have one mean free path λ, which isn't calculated. Correlations that make electrons heavier are left out."], "values": {"plasma_frequency_eV": 8.0, "rms_fermi_velocity_1e5_m_per_s": 11.9, "resistivity_times_mean_free_path_1e-16_ohm_m2": 9.44, "lowest_plasma_frequency_eV": 7.83, "highest_plasma_frequency_eV": 8.25, "resistivity_times_mean_free_path_along_best_axis_1e-16_ohm_m2": 9.07, "resistivity_times_mean_free_path_along_worst_axis_1e-16_ohm_m2": 10.0}, "structure": {"cell": {"a": 8.911, "b": 6.092, "c": 4.473}, "sites": [["Pd", "2a", 0, 0, 0], ["Au", "2b", 0, 0.5, 0], ["Au", "2e", 0.25, 0, 0.4709], ["Au", "2f", 0.25, 0.5, 0.4739], ["Zn", "4h", 0, 0.2429, 0.5], ["Zn", "4k", 0.25, 0.2428, 0.9721]], "relaxed_in": "r²SCAN", "starting_structure": "a calculated one from the Alexandria database"}, "ground_state": {"method": "r²SCAN", "program": "dft", "energy_above_hull_meV_per_atom": 7, "magnetic_order": "none"}, "notes_on_the_results": {"notes": ["The plasma frequency is 8.25 eV along c, 7.93 along b and 7.83 along a, with a root mean square of 8.00. On their own k-mesh, these sums have 0.26 states per eV and atom at the Fermi level.", "The resistivity times λ is 9.07 × 10⁻¹⁶ Ω m² along c, 9.27 along b and 10.0 along a, with a harmonic mean of 9.44."]}, "run_times": {"this_property": ["r²SCAN single point with band energies, 23 runs (16 atoms, 210 k-points): from 18 s (bands at 69 k-points) to 87 s (bands at 320 k-points) on 16 vCPUs, summing to 20 min.", "BoltzTraP2, band interpolation and Boltzmann transport, 5 runs (16 atoms, 10 bands): from 14 s (69 irreducible k-points) to 56 s (2,576 irreducible k-points) on 4 vCPUs (AMD EPYC), summing to 2.2 min.", "BoltzTraP2, band interpolation and Boltzmann transport (16 atoms, 10 bands, 6,846 irreducible k-points): 3.3 min on 32 vCPUs (Intel Xeon).", "Together these used 7.3 vCPU-hours."]}}